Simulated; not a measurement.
{"formula": "KSnCl3", "space_group": "Pnma", "property": "electric field gradients and quadrupole couplings", "method": {"name": "r²SCAN+rVV10", "program": "dft", "known_error": "In our tests on 74 crystals, 83 quadrupole couplings of various elements lay typically 10% from the measured ones, and within 25% four times in five, though small ones can be far off."}, "notes": ["The gradients are for atoms at rest. Vzz is the tensor's principal value of largest size. A coupling is the size of eQVzz/h, for the isotope's tabulated quadrupole moment Q (Stone, IAEA, INDC(NDS)-0833, 2021). A site's number counts its element's sites in the structure's order.", "Spin–orbit coupling is left out, which can move the gradients at and beside Sn. In our tests it moved some heavy elements' by next to nothing, and Bi's in Bi₂Se₃ by over half.", "The remaining notes are on the crystal's structure and ground state.", "The gap of a halide in r²SCAN+rVV10 is typically 25 to 35% too narrow, by our tests."], "caution": "The crystal's structure or ground state is in some doubt; see the notes after the results.", "values": {"sites": {"K": {"Vzz_1e21_V_per_m2": 1.25, "asymmetry": 0.77, "isotope": "39K", "quadrupole_coupling_size_MHz": 1.82, "highest_NQR_line_MHz": 0.995}, "Sn": {"Vzz_1e21_V_per_m2": -16.6, "asymmetry": 0.27}, "Cl1": {"Vzz_1e21_V_per_m2": 11.8, "asymmetry": 0.29, "Vzz_axis": "towards a neighbouring Sn", "isotope": "35Cl", "quadrupole_coupling_size_MHz": 23.2, "highest_NQR_line_MHz": 11.8}, "Cl2": {"Vzz_1e21_V_per_m2": -5.2, "asymmetry": 0.31, "Vzz_axis": "at 85° to its shortest bond (to Sn)", "isotope": "35Cl", "quadrupole_coupling_size_MHz": 10.3, "highest_NQR_line_MHz": 5.22}, "Cl3": {"Vzz_1e21_V_per_m2": -5.8, "asymmetry": 0.63, "Vzz_axis": "at 90° to its shortest bond (to Sn)", "isotope": "35Cl", "quadrupole_coupling_size_MHz": 11.5, "highest_NQR_line_MHz": 6.09}}}, "structure": {"cell": {"a": 8.28, "b": 4.236, "c": 15.699}, "sites": [["K", "4c", 0.0882, 0.25, 0.1538], ["Sn", "4c", 0.3793, 0.25, 0.931], ["Cl", "4c", 0.1918, 0.25, 0.8067], ["Cl", "4c", 0.3172, 0.25, 0.5025], ["Cl", "4c", 0.4704, 0.25, 0.1539]], "relaxed_in": "r²SCAN+rVV10", "starting_structure": "a guess, made by putting other elements into a known structure and scaling its cell"}, "ground_state": {"method": "r²SCAN+rVV10", "program": "dft", "energy_above_hull_meV_per_atom": 2, "magnetic_order": "none"}, "notes_on_the_results": {"notes": ["By Löwdin's projections, Cl1's p orbital along the axis of Vzz holds 1.67 electrons, and the two across it 1.93 each on average; Cl2's p orbital along the axis of Vzz holds 1.93 electrons, and the two across it 1.82 each on average; Cl3's p orbital along the axis of Vzz holds 1.93 electrons, and the two across it 1.79 each on average. These counts move charge from anions to cations, so they compare only between sites with like neighbours, and to about 0.03 electron. In our tests such counts followed large changes of a gradient, but not always those of about 10%.", "The remaining notes are on the crystal's structure and ground state.", "The crystal's relaxation moved far from the starting structure."]}, "run_times": {"this_property": ["r²SCAN+rVV10 single point with electric field gradients (20 atoms, 80 k-points): 13 s on 16 vCPUs (Intel Xeon).", "r²SCAN+rVV10 single point (20 atoms, 80 k-points): 21 s on 16 vCPUs (Intel Xeon).", "Together these used 9.1 vCPU-minutes."]}}